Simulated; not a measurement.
{"formula": "Ba2BN2F", "space_group": "Pnma", "property": "point defect", "of": {"defect": "N vacancy", "site": ["N", "4c", 0.3111, 0.25, 0.7397]}, "method": {"name": "HSE06 supercell at one k-point, with the atoms held where r²SCAN left them after a search in PBEsol, and corrected for its size", "program": "VASP 6.6.1, with our DFT code for the band gap and the permittivities, and pydefect 0.10.1 for the correction", "known_error": "Seven anion vacancies' levels were 0.5 eV from measured ones on average."}, "notes": ["Each charge's spin was chosen at a k-point that splits degenerate levels, and in PBEsol unless another came close there, so a higher one may be the true one.", "The remaining notes are on the crystal's structure and ground state.", "The gap in r²SCAN is typically 20 to 30% too narrow, by our tests."], "caution": "Some of these results are doubtful; see the notes after them.", "structure": {"cell": {"a": 10.607, "b": 4.192, "c": 10.536}, "sites": [["Ba", "4c", 0.0287, 0.25, 0.1654], ["Ba", "4c", 0.1777, 0.25, 0.5144], ["B", "4c", 0.2226, 0.25, 0.8299], ["N", "4c", 0.1422, 0.25, 0.9293], ["N", "4c", 0.3111, 0.25, 0.7397], ["F", "4c", 0.4495, 0.25, 0.0949]], "relaxed_in": "r²SCAN", "starting_structure": "a guess, made by putting other elements into another crystal's structure, and relaxing or resizing it with learned potentials"}, "values": {"host_band_gap_eV": 3.69, "stable_charges": null, "transition_levels": [{"charges": "+1/-1", "above_valence_band_eV": null, "below_conduction_band_eV": null}]}, "ground_state": {"method": "r²SCAN", "program": "our DFT code", "energy_above_hull_meV_per_atom": 0, "magnetic_order": "none"}, "notes_on_the_results": {"notes": ["Charges from +3 to −3 were calculated, in a supercell of 72 atoms whose images lie 10.5 Å apart. There, at one mean-value k-point, away from Γ, VASP relaxed 13 defect structures with PBEsol, and then, with r²SCAN, the best at each charge that the defect held. A relaxation stops, often at its first step in the second functional, once it is predicted to gain under 4 meV more in the first or 8 meV in the second, and that gain is counted. One that runs out of steps may have up to 50 meV left. The size correction (after Kumagai and Oba) uses a static permittivity of 12.8 to 13.0 by axis. Of two sites it is on the one that is lowest at a charge of +3, by 0.25 eV in PBEsol. Its other charges were started only there, and on another site its levels may differ.", "VASP then ran HSE06 on four of the defect's structures and on the perfect cell, with the atoms held. Those are the states that were stable in r²SCAN or might become so, and the hybrid hasn't tested any other charge. The valence-band top is the perfect cell's highest level, moved by r²SCAN's step from its k-point to the true top, and the gap of 3.7 eV is HSE06's by our DFT code.", "As the Fermi level rises through the gap, the defect's charge seems to go from +1 to −1. (+1/−1) isn't settled: at a charge of 0, the search for a trapped electron found only one that has at most a quarter of its orbital on any one atom, and whose depth this method can't give. Such a carrier can still be a small polaron that one atom shares with its neighbours. By r²SCAN or r²SCAN+rVV10, with the self-interaction taken out, most that we examined had over two thirds of their orbital on seven atoms. Whatever that state's energy, the charges +1 and −1 cross 3.18 eV above the valence-band top and 0.51 eV below the conduction-band bottom, so the donor level is at least that deep. The charge of −1 may not be stable at all, since the state at a charge of 0 may lie lower.", "Counting from the valence-band top, the study from r²SCAN's energies, in the same gap, has (+1/−1) unsettled at 3.11 eV. Not all of that study's levels are settled.", "At a charge of +1, its nearest B (at first 1.34 Å away) moves about 0.25 Å inwards. At a charge of −1, with two unpaired electrons and 76% of the atoms' spin on one B, six Ba and one N, its nearest B (at first 1.34 Å away) moves about 0.1 Å outwards.", "HSE06 often makes so wide a gap too narrow, by a few tenths of an eV or, in the widest, by over 2 eV, so levels may lie further from one edge or both than is given, and one just inside the true gap may be missed."]}, "run_times": {"this_property": ["Our DFT code, r²SCAN single point (24 atoms, 24 k-points): 17 s on 4 vCPUs (AMD EPYC).", "Our DFT code, HSE06 single point with band energies (24 atoms, 32 k-points, bands at 1 k-point): 1.7 min on 32 vCPUs (AMD EPYC).", "Our DFT code, r²SCAN single point with band energies (24 atoms, 63 k-points, bands at 4 k-points): 26 s on 4 vCPUs (AMD EPYC).", "Our DFT code, r²SCAN DFPT Γ-point phonons, permittivity and Born charges with their ground state (24 atoms, 32 k-points, further k-points of its own for the field's response): 66 s on 16 vCPUs (AMD EPYC).", "pydefect, finite-size charge corrections, 22 runs: 2 to 5 s each on 4 vCPUs, summing to 56 s.", "Its runs, timed or not, include those on the perfect crystal, and the semilocal search for the defect's structures."]}}